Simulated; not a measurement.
{"formula": "Sr2Ir5Ga4", "space_group": "Fmmm", "property": "Bader charges", "method": {"name": "r²SCAN, with Bader's analysis of the density", "program": "our DFT code", "known_error": "In our tests on over 100 crystals, our DFT code's and VASP's mean charges of an element differed by 0.01 e in the median, and by about 0.3 e at most, in perchlorates, where our DFT code's match a calculation with all the electrons."}, "notes": ["Sites are numbered by element in the order of the structure's list, and are given only where an element's atoms differ by 0.05 e or more.", "A Bader charge is not an oxidation state: in a salt it's usually smaller, and in an alloy it also counts how the atoms share the space.", "Our own script averages the atoms' charges, and gives any maximum of the density on a bond between two like atoms of a non-metal or metalloid to those atoms.", "Electrons between the atoms, as in an electride, count as an atom's unless the density has a maximum there.", "The values leave out spin–orbit coupling."], "values": {"mean_charges_e": {"Sr": 1.44, "Ir": -0.96, "Ga": 0.48}, "charges_of_unlike_sites_e": {"Ir1": -0.97, "Ir2": -0.82, "Ir3": -1.1}, "mean_basin_volumes_Å3": {"Sr": 17.9, "Ir": 23.4, "Ga": 14.0}}, "structure": {"cell": {"a": 5.757, "b": 9.881, "c": 14.675}, "sites": [["Sr", "8i", 0, 0, 0.3729], ["Ir", "4a", 0, 0, 0], ["Ir", "8e", 0.25, 0.25, 0], ["Ir", "8f", 0.25, 0.25, 0.25], ["Ga", "16m", 0, 0.1594, 0.1302]], "relaxed_in": "r²SCAN", "starting_structure": "a calculated one from the Alexandria database"}, "ground_state": {"method": "r²SCAN", "program": "our DFT code", "energy_above_hull_meV_per_atom": 62, "magnetic_order": "none"}, "run_times": {"this_property": ["Our DFT code, r²SCAN single point with Bader charges (11 atoms, 448 k-points): 50 s on 4 vCPUs (AMD EPYC)."]}}